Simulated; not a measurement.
{"formula": "La12In3Ga", "space_group": "P4/mmm", "property": "magnetic ground state among collinear orders", "method": {"name": "r²SCAN", "program": "dft", "known_error": "On metals with no moment on V to Ni or in an f shell in our tests, it told rightly whether a magnet has a net moment or is an antiferromagnet in 4 of 7, gave moments to 7 of 18 that have no magnetic order, and made weak magnets' moments several times too large. Its competing phases and elements may have used any of our builds. Put on one zero, their energies agreed within 0.13 meV per atom in nine of ten, but about one magnetic run in fifty ended in another state."}, "notes": ["The moments are spins alone, and a site's is that within a sphere whose radius is about 0.4 of its atom's shortest bond.", "A label such as La1 counts that element's sites, in the structure's order.", "The polarisation is averaged over about 0.1 eV."], "caution": "Some of these results are doubtful; see the notes after them.", "values": {"magnetic_order": "ferromagnetic", "kind_of_order_is_decided_in_this_method": false, "net_moment_μB_per_formula_unit": 2.73, "magnetisation_T": 0.062, "site_moments_μB": {"La1": 0.18, "La2": 0.16, "La3": 0.13, "La4": 0.16, "La5": 0.13}, "spin_polarisation_at_fermi_level_percent": 14, "list_of_orders": [{"order": "parallel spins", "energy_meV_per_magnetic_atom": 0}, {"order": "no moments", "energy_meV_per_magnetic_atom": 2.5}]}, "structure": {"cell": {"a": 5.046, "c": 20.157}, "sites": [["La", "1a", 0, 0, 0], ["La", "1b", 0, 0, 0.5], ["La", "2g", 0, 0, 0.2547], ["La", "4i", 0, 0.5, 0.1269], ["La", "4i", 0, 0.5, 0.3805], ["In", "1c", 0.5, 0.5, 0], ["In", "2h", 0.5, 0.5, 0.2532], ["Ga", "1d", 0.5, 0.5, 0.5]], "relaxed_in": "r²SCAN", "starting_structure": "a calculated one from the Alexandria database"}, "ground_state": {"method": "r²SCAN", "program": "dft", "energy_above_hull_meV_per_atom": 24}, "notes_on_the_results": {"notes": ["By their coarse meshes of k-points, the list's energies can be several meV off.", "The magnetic order is undecided, since the lowest states are too close to rank with confidence. One of them has no moments, and the values are for another. DFT often gives a metal weak moments that the real one lacks, so this one's may not be real.", "This is the lowest state found from 15 collinear starts. The list's distances and energies, per La, are from rougher runs with fewer k-points, on the structure relaxed from parallel spins. With the full k-points, and relaxed only where that promised a gain, the best other state lies 1.5 meV per La higher."]}}